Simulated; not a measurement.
{"formula": "Sr3AuI3", "space_group": "P2_1/m", "property": "plasma frequency and Fermi velocity", "method": {"name": "r²SCAN+rVV10", "program": "The DFT code and BoltzTraP2 26.3.1", "known_error": "In our tests on 28 metals, its plasma frequencies missed the measured ones by 13% in the median and were mostly too high, most of all in the magnets Fe and FeSn, at 1.7 and 2.6 times the measured."}, "notes": ["BoltzTraP2 interpolated the bands from 16775 irreducible k-points. The sums over the Fermi surface are at 300 K, without spin–orbit coupling. The plasma frequency is Drude's, unscreened. All electrons are taken to have one mean free path λ, which isn't calculated. Correlations that make electrons heavier are left out.", "The remaining notes are on the crystal's structure and ground state.", "The ground state's two gaps alone don't show whether spin–orbit coupling has inverted the bands."], "caution": "Some of these results are doubtful; see the notes after them.", "values": {"plasma_frequency_eV": 0.55, "rms_fermi_velocity_1e5_m_per_s": 2.27, "resistivity_times_mean_free_path_1e-16_ohm_m2": 436, "lowest_plasma_frequency_eV": 0.23, "highest_plasma_frequency_eV": 0.89, "resistivity_times_mean_free_path_along_best_axis_1e-16_ohm_m2": 188, "resistivity_times_mean_free_path_along_worst_axis_1e-16_ohm_m2": null}, "structure": {"cell": {"a": 9.436, "b": 4.552, "c": 13.029, "beta": 93.74}, "sites": [["Sr", "2e", 0.1077, 0.25, 0.3858], ["Sr", "2e", 0.1371, 0.25, 0.8652], ["Sr", "2e", 0.6611, 0.25, 0.3708], ["Au", "2e", 0.1171, 0.25, 0.6243], ["I", "2e", 0.1245, 0.25, 0.1217], ["I", "2e", 0.6078, 0.25, 0.6312], ["I", "2e", 0.6155, 0.25, 0.1176]], "relaxed_in": "r²SCAN+rVV10", "starting_structure": "a calculated one from the Alexandria database"}, "ground_state": {"method": "r²SCAN+rVV10", "program": "dft", "energy_above_hull_meV_per_atom": 33, "magnetic_order": "none"}, "notes_on_the_results": {"notes": ["The plasma frequency is 0.89 eV along b, 0.26 at 7° from [10−1] and 0.23 at 25° from [101], with a root mean square of 0.55. On their own k-mesh, these sums have 0.089 states per eV and atom at the Fermi level.", "The resistivity times λ is 188 × 10⁻¹⁶ Ω m² along b, 1100 at 19° from c and 1500 at 19° from the normal to the bc plane, with a harmonic mean of 436. A product of over 999 isn't given as a value, since it is only rough, and the k-mesh's noise can make it far too low.", "In this method it has few carriers, whose number rests on a slight overlap of the bands, so these figures are only rough.", "The remaining notes are on the crystal's structure and ground state.", "The ground state's bands, in r²SCAN+rVV10, touch or overlap only slightly, and that functional can close a real gap."]}, "run_times": {"this_property": ["r²SCAN+rVV10 single point with band energies, 26 runs (14 atoms, 84 k-points): from 25 s (bands at 42 k-points) to 8.4 min (bands at 1,677 k-points) on 16 vCPUs (Intel Xeon), summing to 65 min.", "BoltzTraP2, band interpolation and Boltzmann transport, 5 runs (14 atoms, 4 bands): from 2 s (42 irreducible k-points) to 16 s (2,038 irreducible k-points) on 4 vCPUs (Intel Xeon), summing to 25 s.", "BoltzTraP2, band interpolation and Boltzmann transport, 2 runs (14 atoms, 4 bands): 78 s (5,922 irreducible k-points) and 15 min (16,775 irreducible k-points) on 32 vCPUs.", "Together these used 26 vCPU-hours."]}}